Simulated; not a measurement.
{"formula": "VAu2", "space_group": "Immm", "property": "relaxed structure and ground state", "method": {"name": "RPBE", "program": "dft", "in_general": "The crystal is relaxed with density functional theory in a plane-wave PAW code, using RPBE, a GGA functional, with spin. DFT starts from a learned potential's guess (PET-MAD or PET-OMat) where that lies near the starting structure, and from the starting structure too where the guess goes far. A few collinear magnetic orders are tried wherever a moment survives, and the relaxation keeps the starting symmetry unless such an order lowers it. All this is at 0 K, for perfectly ordered crystals, without zero-point energy, spin–orbit coupling, a Hubbard U or long-range dispersion forces.", "caveats": ["It is sometimes given in Amm2, a subgroup of this structure's Cmcm."]}, "values": {"volume_Å3_per_atom": 17.33, "density_g_per_cm3": 14.21, "formation_energy_eV_per_atom": -0.058, "band_gap_eV": 0.0, "magnetic_order": "antiferromagnetic", "net_spin_moment_μB_per_formula_unit": 0.0, "largest_atomic_spin_moment_μB": 2.09}, "structure": {"cell": {"a": 3.23, "b": 3.715, "c": 8.665}, "sites": [["V", "2a", 0, 0, 0], ["Au", "4i", 0, 0, 0.3366]], "relaxed_in": "RPBE", "starting_structure": "a measured one from the Crystallography Open Database", "before_relaxation": {"space_group": "Cmcm", "cell": {"a": 8.482, "b": 4.81, "c": 4.684}, "sites": [["V", "4c", 0, 0.22, 0.25], ["Au", "8g", 0.17, 0.72, 0.25]]}}, "measured": ["Measured at an unlisted temperature, in space group Cmcm: a = 8.482 Å, b = 4.810 Å and c = 4.684 Å (Zeitschrift für Metallkunde 53, 433, 1962; COD 1510476). The relaxed volume is 8.8% larger. The relaxed crystal is more symmetric than the measured one: its cell's shape differs by strains of up to 7.5%, and its atoms are displaced by up to 0.15 Å. The measured crystal has twice as many atoms in its primitive cell."], "notes_on_the_results": {"notes": ["Relaxed VAu₂: space group Immm, 3 atoms in the primitive cell, 17.33 Å³ per atom, 14.21 g/cm³", "The crystal began in space group Cmcm with 6 atoms in the primitive cell, and ended within 0.03 Å of this higher symmetry.", "Neighbours: V has 10 Au (8 at 2.84 and 2 at 2.92 Å) and 2 V at 3.23 Å [cuboctahedron]. Au has 7 Au (1 at 2.83, 4 at 2.88 and 2 at 3.23 Å) and 5 V (4 at 2.84 and 1 at 2.92 Å) [cuboctahedron].", "DFT ends in this structure both from the starting structure and from a learned potential's guess.", "Formation energy: −0.058 eV per atom, from bcc V (space group Im-3m) and fcc Au (space group Fm-3m).", "Magnetism: antiferromagnetic, with no net moment. Spins are opposed in all of the V–V pairs at 3.23 Å and in none at 3.72 Å. The spins form alternating (101) layers, 3.0 Å apart. The moments within atomic spheres, whose radii are about 0.4 of each atom's shortest bond and so grow with it, are V ±2.09 μB.", "This is the lowest state found from ten collinear starts. On the structure relaxed from parallel spins, rougher runs with fewer k-points give the states these energies in meV per V, by the share of V–V pairs that are opposed: this order (half at 3.44 Å, all at 4.87 Å and half at 5.01 Å), −105; none at 3.44 Å, none at 4.87 Å and all at 5.01 Å, −91; half at 3.44 Å, half at 4.87 Å and 3/4 at 5.01 Å, −79; half at 3.44 Å, half at 4.87 Å and 1/4 at 5.01 Å, −72; all at 3.44 Å, none at 4.87 Å and half at 5.01 Å, −36; parallel, 0. With each relaxed and with the full k-points, this state lies 121 meV per V below parallel spins. The list leaves out further states, from −71 up.", "Band gap (RPBE): none, so it is a metal. The density of states at the Fermi level, averaged over about 0.1 eV, is 0.77 per eV per atom."]}, "run_times": {"this_calculation": ["RPBE single point, 12 runs: from 7 s (6 atoms, 300 k-points, light settings) to 55 s (24 atoms, 72 k-points, spin-polarised, light settings) on 4 vCPUs (Intel Xeon), summing to 4.6 min.", "RPBE single point, 3 runs (spin-polarised): from 8 s (12 atoms, 150 k-points, light settings) to 11 s (6 atoms, 880 k-points) on 16 vCPUs (AMD EPYC), summing to 27 s.", "RPBE relaxation, 7 runs (spin-polarised): from 9 s (6 atoms, 448 k-points, 7 steps) to 2.5 min (12 atoms, 245 k-points, 8 steps) on 16 vCPUs, summing to 6.4 min.", "RPBE relaxation (6 atoms, 144 k-points, spin-polarised, 7 steps): 40 s on 4 vCPUs (Intel Xeon).", "RPBE single point with band energies (6 atoms, 880 k-points, bands at 1,024 k-points, spin-polarised): 30 s on 16 vCPUs (AMD EPYC).", "Together these used 2.3 vCPU-hours."]}}